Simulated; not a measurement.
{"formula": "AgMgF4", "space_group": "P2_1/c", "property": "altermagnetism and spin splitting", "method": {"name": "r²SCAN", "program": "dft", "known_error": "Its classing of a given order agreed with a second analysis for all 137 antiferromagnets in our tests, so it is as sure as the calculated order and structure."}, "notes": ["These values belong to the calculated collinear order, which may well not be the real one, and another order would have others.", "In the calculated order, spins are opposed in half of the Ag–Ag pairs at 3.75 Å and in all at 4.87 Å. The real crystal's pattern can be another.", "The remaining notes are on the crystal's structure and ground state.", "r²SCAN can choose the wrong magnetic order, or give one to a crystal that really has none."], "caution": "The crystal's structure or ground state is in some doubt; see the notes after the results.", "structure": {"cell": {"a": 5.632, "b": 4.866, "c": 5.714, "beta": 106.59}, "sites": [["Ag", "2a", 0, 0, 0], ["Mg", "2d", 0.5, 0, 0.5], ["F", "4e", 0.1706, 0.1674, 0.4043], ["F", "4e", 0.3703, 0.7047, 0.6823]], "relaxed_in": "r²SCAN", "starting_structure": "a calculated one from the Alexandria database"}, "values": {"is_altermagnet": false, "largest_spin_moment_within_a_sphere_μB": 0.57, "best_other_order_less_best_altermagnet_meV_per_magnetic_atom": -1.6}, "ground_state": {"method": "r²SCAN", "program": "dft", "energy_above_hull_meV_per_atom": 41, "magnetic_order": "antiferromagnetic"}, "notes_on_the_results": {"notes": ["It isn't an altermagnet, since a translation takes one spin's atoms to the other's, which makes the two spins' bands the same at every k-point. Of the orders that were searched, the best altermagnet lies 1.6 meV per Ag higher. That compares the best order of each sort on the structure and k-points of the search's rougher runs, and so leaves out what each gains by relaxing.", "The remaining notes are on the crystal's structure and ground state.", "Without a U, the gap in r²SCAN of a compound with moments on an open d shell can be several times too narrow."]}}